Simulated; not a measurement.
{"film": "Mo3Si", "face": "Mo₃Si(110)", "precursor": "MoI4", "co_reactants": ["SiH2Cl2"], "about": "A calculated cycle of thermal atomic layer deposition (ALD), in growth on one face of the film itself, so it says nothing of nucleation on another material. Its values are calculated, and use a measurement only where they say so. The precursor and the process may never have been tried, and volatility wasn't calculated. * marks an adsorbed species, (g) a gas and (s) a solid. Formulas show which atoms are joined, and no multiple bonds.", "caveat": "In rev-vdW-DF2's tests of this slab with Cl, CO and an adatom, a finer k-mesh than the energies' moved an energy of adsorption by up to 0.008 eV (0.5%), a wider cell (where the site was the same) by 0.005 eV (0.3%), and more held layers by 0.05 eV (3.1%), where the percentages are of those energies' mean size.", "series": ["Thermal ALD on Mo₃Si(110) with SiH2Cl2, in which the metal's precursor changes", "Thermal ALD on Mo₃Si(110) from MoI4, in which the co-reactant changes", "Thermal ALD from MoI4 and SiH2Cl2, in which the film or its face changes"], "conditions": "MoI4 at 10 Pa for 2 s, then SiH2Cl2 at 100 Pa for 10 s, each followed by 5 s in vacuum.", "method": {"slab": "The slab was cut from the crystal at rev-vdW-DF2's lattice (a = 4.891 Å), and is 6.7 Å thick, with its lowest 44% of atoms held and Si outermost. In rev-vdW-DF2 it had the lowest surface energy of 15 endings of 5 low-index faces that aren't polar, each in its smallest cell, at chemical potentials midway between those of the film's equilibria with its two neighbouring solids.", "dft": "Plane-wave PAW DFT in our DFT code. Each adsorbed fragment and each step was calculated alone on a slab about 11 to 14 Å wide. Learned potentials proposed poses and paths, and rev-vdW-DF2 gave the structures and the adsorbates' harmonic vibrations. r²SCAN+rVV10, optB88-vdW and RPBE are single points on those. optB88-vdW is close kin to rev-vdW-DF2, so their agreement shows little. RPBE has no dispersion, and can leave a molecule unbound on those structures, which acts as a false barrier to its landing, so its kinetics means little for bulky precursors.", "network": "The steps were listed by rule: the loss of each ligand, the scissions of small fragments, chosen transfers of H and of ligands, and the ways to volatile products. A step outside that list may be faster. A metal complex or silane that any of our cycles doses is taken only in the pose in which it lands, even where a step makes it on the face. Some have a form that is lower by 0.2 to about 2 eV, so such a step can be far too slow.", "rates": "Harmonic transition-state theory, on the adsorbates' own modes less a saddle's lowest, with those under 50 cm⁻¹ raised to that, and ideal gases with their full entropy. There's no tunnelling, and equivalent paths count once. Diffusion and a molecule's landing in its adsorbed state are assumed to have no barrier. An atom joins or leaves a solid, with no barrier, as a bare adatom. On a flat face a lone one usually lies well above the solid, so the last ligand may leave more easily at a real step or island. A metal atom can also do so with one of the face's O, as at a kink, and in a further run with one halogen. Either can give etching, which may or may not be real. Where DFT's layers of a compound film's own elements, or of Al or Zn, gather into islands, atoms also pass straight between those and the solids, which can speed etching as well as growth, though a step's values are a lone adatom's. Other atoms first have to leave theirs.", "simulation": "Our own mean-field rate equations, with 15 sites a nm² and nothing fitted to measurements, ran from the clean face for up to 100 cycles. Residues can go on building up for thousands, so even a growth that isn't marked as still changing may later fall, or stop. By-products never return, one with a metal, Si or B but no C or H leaves no faster than its vapour pressure in that functional allows (where it isn't also a reactant, and the calculated solids and 100 Pa of O2 can make it up; RPBE's is often many powers of ten above the others', and can give false etching), and the face keeps its structure. In a cycle, residues stay on top and block the face, and a solid that their chemical potentials favour is only noted. The precursor was also run by itself, on the steps that all its cycles on this face share, and once more with its metal's carbides, nitrides, oxides and phosphides free to grow and one atomic layer of the film within reach. Any carbon of its own can also become graphite, with no barrier, in a third such run, and in no other. In those three its own O, and its N except on a nitride, are crowded as its other fragments are. No other solid has a surface of its own, so the model can miss the growth of an oxide that ends a real window. The cycles ended sooner only where they repeated exactly, or were very slow to integrate. Any others are marked as still changing if their deposit varied by over 5% plus 0.005 atoms a nm² in the last 30, unless they swing. A swing's mean can depend on the time steps. The metal and each calculated compound of the film's two elements can grow, with no barrier to nucleation or to mixing, though a bare metal atom reaches a compound only through its pure solid, and one atomic layer of the earlier film can react in each cycle, or in the whole of a reactant's run by itself. Many windows rest on that depth. Si or B that nothing takes up stays adsorbed, so its dose limits itself by assumption. Bare foreign adatoms that are under 1e-20 a site name no solid, unless the face also holds islands of them, or bare carbon chains.", "crowding": "A fragment's binding weakens as in DFT's layers of it, or of one with the same two or more atoms other than H, and steeply beyond the densest, which a small cell can make too sharp for a large ligand. Any other, and NH3, is raised by the layer's spreading pressure times its van der Waals footprint, and if it's volatile by at most its binding. Any attraction in DFT's layers is left out, unless single atoms gather into islands. A gas with a calculated vapour pressure counts as volatile above 1e-4 Pa, a sharp switch that can itself start or stop the growth. Only this cycle's own layers lend their curves, so another cycle on this face may crowd the same fragment differently. A molecule that may lie on top of the layer takes almost no room, so one that evaporates slowly can pile up past a layer. A metal complex's saddle is raised as its reactants are, and any other by the mean of its two sides. There are no hydrogen bonds between unlike species, so NH3 and H2O are hindered too much. In 5678 of our rev-vdW-DF2 calculations of a fragment or a saddle in a layer of another, made after this rule was chosen, the mean rise was 0.52 eV, and 0.80 eV by this rule, whose mean error was 0.50 eV (77% of the rises' mean size). 40% of those layers were of O, CO, Cl or F, and 75% on pure metals. A full layer can jam, since a step's products need their whole size in it, which can give a false lack of growth. Growth can be very sensitive to those sizes: making one residue 7% smaller cut one cycle's a hundredfold, and giving fragments that differ only in H their own sizes, in place of one, moved some onsets by over 200 K, in several functionals alike. The model also assumes that H crowds only H, that bare metal atoms crowd only each other, that a co-reactant's own O, N, halogen, Si, B, Al or Zn species crowd only each other (but for O beside a halide or oxide precursor), and that all the rest crowd each other. In DFT's layers those groups do crowd each other. The assumption stands in for a real layer's defects and for reactions on top of it, so the groups' amounts can add up to more than a real face holds. One further run has a single group."}, "checks_against_measurements": ["This model missed our pass mark against published processes (70% of each outcome right, and temperatures within 50 K, better than guessing their median and 75% in order). So did an earlier version, whose cases guided its changes. It ran at its own doses, on flat faces, and is fitted to no case, but wasn't built blind to any. Growth counted, self-limited or not, at any temperature that the paper tried, unless one foreign solid stayed favoured. The figures are rev-vdW-DF2's. Its new cases are too few for a pass. Of 6 processes that grew the metal, it grew it in 3, but all of those are just old cases with one more dose. In 6 that grew an oxide or a nitride, it grew no metal, but nothing else either. For 7 precursors, its temperatures of decomposition were a mean 219 K from the published ones (42% of the absolute temperature; +162 K with its sign), or 120 K (23%; +40 K) if their carbon can become graphite, against 85 K for guessing their median. Many of the published ones are only upper bounds, and one is disputed. On the old cases, which are no test of the changes, it grew the metal in 19 of the 24 that did (RPBE in 4, and rev-vdW-DF2 in 2 if every adsorbate crowds every other), and wrongly in 3 of the 11 that didn't. It was off by 78 K (16%; +58 K) in 18 lowest reported temperatures of growth, against 47 K for guessing, and by 267 K (50%; +255 K) in 8 of decomposition, or 126 K (24%; +37 K) with graphite, against 86 K. Temperatures outside 50 to 650 °C count as those ends, and without graphite 9 of the 15 precursors didn't decompose below 650 °C. Most of the processes that grew the metal burn the ligands of Ru, Rh or Ir, and none confirms the model's growth from a chloride, or of a silicide or an aluminide.", "Against the tabulated enthalpies of 26 whole reactions of 12 precursors (halides, carbonyls and RuO₄), for each molecule of precursor, the mean absolute error was 1.57 eV (47% of the mean size) in rev-vdW-DF2, 1.59 (47%) in r²SCAN+rVV10, 1.94 (57%) in optB88-vdW and 1.76 (52%) in RPBE. Every one was too far uphill in every method, so the methods' spread doesn't show this error. VASP repeated three of them in all but RPBE, and was a further 0.05 to 0.36 eV uphill (2% to 13% of the error). In rev-vdW-DF2, 93 differences between them of over 0.3 eV (5.1 on average) were 15% off, and 95% had the right sign. So rev-vdW-DF2 missed our pass mark (0.5 eV and 15%). For 3 that burn two precursors' ligands, the mean absolute error was 5.53 eV (8.9% of the mean size) in rev-vdW-DF2, 4.46 (7.1%) in r²SCAN+rVV10, 5.67 (9.1%) in optB88-vdW and 4.88 (7.8%) in RPBE. So rev-vdW-DF2 missed our pass mark (the same).", "Against 15 barriers of small molecules on Ru, Rh, Ir and NiAl, derived from measurements (three are those of functionals that match molecular beams, one of them RPBE), the mean absolute error was 0.41 eV (46% of the mean size) in rev-vdW-DF2, 0.50 (55%) in r²SCAN+rVV10, 0.35 (39%) in optB88-vdW and 0.16 (18%) in RPBE. On average rev-vdW-DF2 put the 7 from the gas 0.56 eV (77%) too low, the 5 splittings on the surface 0.29 eV (31%) too low and the 3 recombinations 0.28 eV (22%) too high. In rev-vdW-DF2, 29 differences between them of over 0.2 eV (0.87 on average) were 58% off, and 86% had the right sign. So rev-vdW-DF2 missed our pass mark (0.2 eV and 25%, with differences under 50% off and 85% right in sign). RPBE met it. Trends between faces are barely tested. No measured case had a halogen, a precursor or a large ligand, or was on Mo or a silicide.", "Against 9 binding energies of H, O and small molecules on Ru, Rh and Ir, derived from measurements, the mean absolute error was 0.33 eV (29% of the mean size) in rev-vdW-DF2, 0.49 (43%) in r²SCAN+rVV10, 0.33 (29%) in optB88-vdW and 0.29 (25%) in RPBE. In rev-vdW-DF2, all of them were too strong. RPBE's error is mostly that of NH₃ and two alkanes, which it binds too weakly or not at all. In rev-vdW-DF2, 7 differences between them of over 0.2 eV (0.61 on average) were 25% off, and 100% had the right sign. So rev-vdW-DF2 missed our pass mark (0.2 eV and 25%, with differences under 50% off and 85% right in sign). Trends between faces are barely tested. No measured case had a halogen, a precursor or a large ligand, or was on Mo or a compound."], "this_network": {"fragments": 48, "steps": {"with a saddle": 55, "with no saddle on their lowest proposed path": 3, "with an estimated top": 8, "dropped, since a fragment of theirs falls apart by itself": 2}, "layers": 8}, "how_steps_are_given": "Each functional's list is the reaction energy and the barrier (electronic, in eV), and log10 of the rate constant per second at 200, 300 and 400 °C. All are for the bare face, and count from reactants that lie apart, so crowding changes them. A rate is the constant times each reactant's coverage, and a landing's is for one site at its dose's pressure. The bonds and the prefactor are rev-vdW-DF2's, and the prefactor goes with the electronic barrier at 300 °C. The lists of fastest steps rank only scissions, chosen transfers and desorption, and not additions or most other reverse steps, which may be faster.", "cycle": {"simulation": "rev-vdW-DF2's at 125 °C", "outcome": "self-limited growth, off the film's composition", "its last cycle's balance for each Mo atom, to two figures, without traces but with side reactions, which an endless supply of gas can make huge": "MoI4(g) + 160 SiH2Cl2(g) → MoSi2(s) + 0.83 SiCl4(g) + 0.2 SiCl2I2(g) + 0.85 SiI4(g) + 4.2 SiHCl3(g) + 160 SiCl2(g) + 0.048 SiI2(g) + 160 H2(g)", "doubt": "For its gases to leave at 125 °C, the model's crowding has to weaken their binding: SiI4's by at least 1.0 eV. On a real face they may stay, or react in another way.", "route": "One closed route along that cycle's net flows, for one unit of MoSi2. Others run beside it, so its net reaction needn't be the balance.", "net": {"reaction": "MoI4(g) + 9 SiH2Cl2(g) → MoSi2(s) + SiI4(g) + 6 SiHCl3(g) + 6 H2(g)", "electronic energy, and free energy at 200, 300 and 400 °C with each gas at 1 bar, in eV": {"rev-vdW-DF2": [-3.73, -4.78, -4.96, -5.14], "r²SCAN+rVV10": [-3.49, -4.54, -4.71, -4.9], "optB88-vdW": [-3.01, -4.06, -4.23, -4.42], "RPBE": [-2.62, -3.67, -3.84, -4.02]}, "agreement": "The functionals agree on the sign at 300 °C, where they differ by up to 1.12 eV, or 25% of its mean size.", "by_other_methods": {"about": "Enthalpy at 298 K, partly from measurement. The gases and the solid's free atoms are in each method, in Gaussians, with rev-vdW-DF2's vibrations. The atoms condense by their elements' measured enthalpies of sublimation (CRC Handbook, 2000), and a compound forms from its elements in rev-vdW-DF2. It has no spin–orbit coupling, whose lowering of a heavy atom would put deposition further downhill. No rate or simulation uses it. Against the tabulated enthalpies of 12 reductions of gaseous halides and oxides by H₂, the mean absolute error was 0.46 eV (20% of the mean size) in ωB97M-V, 0.55 (23%) in ωB97M(2) and 0.35 (15%) in CCSD(T). So ωB97M-V missed our pass mark (0.5 eV and 15%). On the 26 reactions by which the slabs' methods were checked, the mean absolute error was 0.72 eV (21% of the mean size) in ωB97M-V, 0.85 (25%) in ωB97M(2) and 0.32 (9.4%) in CCSD(T). On the 3 that burn ligands, the mean absolute error was 1.68 eV (2.7% of the mean size) in ωB97M-V, 1.68 (2.7%) in ωB97M(2) and 0.32 (2.1%) in CCSD(T) (on the 1 that gave a value). No scored case had Rh or Ir.", "enthalpy_at_25_°C_eV": {"CCSD(T)": -4.71, "ωB97M-V": -4.81, "ωB97M(2)": -4.25}}}, "doses": [{"dose": "MoI4", "sum": "MoI4(g) + 8/5 Si* → 1/5 Mo5Si3(s) + SiI4(g)", "steps": [{"step": "MoI4(g) → MoI4*", "rev-vdW-DF2": [-4.06, 0.0, 3.5, 3.5, 3.4], "r²SCAN+rVV10": [-3.8, 0.0, 3.5, 3.5, 3.4], "optB88-vdW": [-3.94, 0.0, 3.5, 3.5, 3.4], "RPBE": [-2.04, 0.0, 3.5, 3.5, 3.4]}, {"step": "MoI4* → MoI3* + I*, with no saddle by assumption", "note": "Many starts of MoI4* fell apart as they relaxed on the learned potential PET-MAD, so the simulation lets it split and rejoin with no saddle, beside any path that has one. DFT didn't test that.", "reaction_energy_eV": {"rev-vdW-DF2": -0.88, "r²SCAN+rVV10": -0.88, "optB88-vdW": -0.81, "RPBE": -0.79}}, {"step": "MoI3* → MoI2* + I*", "rev-vdW-DF2": [0.12, 0.26, 9.5, 9.9, 10.3], "r²SCAN+rVV10": [0.13, 0.29, 9.2, 9.7, 10.1], "optB88-vdW": [0.12, 0.23, 9.8, 10.2, 10.5], "RPBE": [-0.01, 0.2, 10.1, 10.4, 10.7], "bonds_at_the_saddle": "Mo–I 4.18 Å", "log10_prefactor": 12.2}, {"step": "MoI2* → MoI* + I*", "rev-vdW-DF2": [0.47, 0.5, 7.4, 8.3, 9.0], "r²SCAN+rVV10": [0.5, 0.54, 6.9, 7.9, 8.6], "optB88-vdW": [0.45, 0.47, 7.7, 8.6, 9.2], "RPBE": [0.22, 0.33, 9.2, 9.8, 10.2], "bonds_at_the_saddle": "Mo–I 3.88 Å", "log10_prefactor": 12.7}, {"step": "MoI* → Mo* + I*", "rev-vdW-DF2": [0.73, 0.9, 2.8, 4.5, 5.7], "r²SCAN+rVV10": [0.82, 0.95, 2.3, 4.0, 5.3], "optB88-vdW": [0.76, 0.91, 2.7, 4.4, 5.6], "RPBE": [0.89, 0.99, 1.9, 3.7, 5.0], "bonds_at_the_saddle": "Mo–I 3.90 Å", "log10_prefactor": 12.4}, {"step": "Mo* → Mo(s)", "reaction_energy_eV": {"rev-vdW-DF2": -1.19, "r²SCAN+rVV10": -1.27, "optB88-vdW": -1.19, "RPBE": -1.09}}, {"step": "1/2 Mo(s) + Si* → 1/2 MoSi2(s)", "times": "2", "reaction_energy_eV": {"rev-vdW-DF2": -0.33, "r²SCAN+rVV10": -0.4, "optB88-vdW": -0.3, "RPBE": -0.4}}, {"step": "5/7 MoSi2(s) → 1/7 Mo5Si3(s) + Si*", "times": "7/5", "reaction_energy_eV": {"rev-vdW-DF2": 0.2, "r²SCAN+rVV10": 0.25, "optB88-vdW": 0.17, "RPBE": 0.26}}, {"step": "Si* + I* → SiI*", "rev-vdW-DF2": [0.41, 0.57, 6.0, 7.1, 7.8], "r²SCAN+rVV10": [0.35, 0.51, 6.6, 7.6, 8.2], "optB88-vdW": [0.34, 0.57, 5.9, 7.0, 7.8], "RPBE": [0.11, 0.4, 7.8, 8.6, 9.1], "bonds_at_the_saddle": "Si–I 2.52 Å", "log10_prefactor": 12.1}, {"step": "SiI* + I* → SiI2*", "note": "Its lowest proposed path only rose, with no saddle, so the barrier is a lower bound for that path.", "rev-vdW-DF2": [-0.02, 0.0, 12.6, 12.6, 12.6], "r²SCAN+rVV10": [0.19, 0.23, 10.1, 10.6, 10.8], "optB88-vdW": [-0.04, 0.0, 12.8, 12.7, 12.7], "RPBE": [0.31, 0.35, 8.9, 9.5, 9.9], "log10_prefactor": 12.6}, {"step": "SiI2* + I* → SiI3*", "rev-vdW-DF2": [0.14, 0.3, 9.0, 9.5, 9.9], "r²SCAN+rVV10": [0.03, 0.21, 9.9, 10.3, 10.6], "optB88-vdW": [0.1, 0.27, 9.3, 9.8, 10.2], "RPBE": [-0.05, 0.13, 10.8, 11.0, 11.2], "bonds_at_the_saddle": "Si–I 3.35 Å", "log10_prefactor": 12.2}, {"step": "SiI3* + I* → SiI4*, with no saddle by assumption", "note": "Many starts of SiI4* fell apart as they relaxed on the learned potential PET-MAD, so the simulation lets it split and rejoin with no saddle, beside any path that has one. DFT didn't test that.", "reaction_energy_eV": {"rev-vdW-DF2": 0.56, "r²SCAN+rVV10": 0.56, "optB88-vdW": 0.56, "RPBE": 0.63}}, {"step": "SiI4* → SiI4(g)", "rev-vdW-DF2": [2.56, 2.56, -9.3, -4.7, -1.6], "r²SCAN+rVV10": [2.46, 2.46, -8.3, -3.9, -0.9], "optB88-vdW": [2.56, 2.56, -9.3, -4.8, -1.6], "RPBE": [0.92, 0.92, 8.1, 9.7, 10.7], "log10_prefactor": 17.7}]}, {"dose": "SiH2Cl2", "sum": "1/5 Mo5Si3(s) + 9 SiH2Cl2(g) → MoSi2(s) + 6 SiHCl3(g) + 6 H2(g) + 8/5 Si*", "steps": [{"step": "SiH2Cl2(g) → SiH2Cl2*", "times": "9", "rev-vdW-DF2": [-1.57, 0.0, 4.9, 4.9, 4.8], "r²SCAN+rVV10": [-1.67, 0.0, 4.9, 4.9, 4.8], "optB88-vdW": [-1.44, 0.0, 4.9, 4.9, 4.8], "RPBE": [-0.77, 0.0, 4.9, 4.9, 4.8]}, {"step": "SiH2Cl2* → SiHCl2* + H*", "times": "9", "rev-vdW-DF2": [0.22, 0.22, 10.9, 11.4, 11.7], "r²SCAN+rVV10": [0.29, 0.29, 10.2, 10.7, 11.2], "optB88-vdW": [0.22, 0.22, 10.9, 11.3, 11.7], "RPBE": [0.24, 0.24, 10.7, 11.2, 11.6], "bonds_at_the_saddle": "Si–H 2.28 Å", "log10_prefactor": 13.3}, {"step": "SiHCl2* → SiHCl* + Cl*", "times": "3", "rev-vdW-DF2": [-0.02, 0.18, 10.6, 10.9, 11.2], "r²SCAN+rVV10": [-0.05, 0.18, 10.6, 10.9, 11.2], "optB88-vdW": [0.02, 0.21, 10.3, 10.7, 10.9], "RPBE": [0.07, 0.21, 10.3, 10.6, 10.9], "bonds_at_the_saddle": "Si–Cl 2.57 Å", "log10_prefactor": 12.5}, {"step": "SiHCl2* → SiCl2* + H*", "times": "6", "rev-vdW-DF2": [0.18, 0.4, 9.1, 9.8, 10.3], "r²SCAN+rVV10": [0.17, 0.36, 9.6, 10.2, 10.7], "optB88-vdW": [0.24, 0.45, 8.6, 9.4, 9.9], "RPBE": [0.36, 0.54, 7.7, 8.7, 9.3], "bonds_at_the_saddle": "Si–H 1.99 Å", "log10_prefactor": 13.4}, {"step": "SiHCl* → SiCl* + H*", "times": "3", "rev-vdW-DF2": [0.21, 0.21, 10.8, 11.3, 11.6], "r²SCAN+rVV10": [0.2, 0.2, 11.0, 11.4, 11.7], "optB88-vdW": [0.26, 0.26, 10.3, 10.8, 11.2], "RPBE": [0.26, 0.26, 10.3, 10.8, 11.2], "bonds_at_the_saddle": "Si–H 2.40 Å", "log10_prefactor": 13.1}, {"step": "SiCl* → Cl* + Si*", "times": "3", "rev-vdW-DF2": [-0.14, 0.24, 10.0, 10.4, 10.7], "r²SCAN+rVV10": [-0.07, 0.36, 8.7, 9.3, 9.8], "optB88-vdW": [-0.07, 0.27, 9.6, 10.1, 10.5], "RPBE": [0.12, 0.39, 8.4, 9.1, 9.6], "bonds_at_the_saddle": "Si–Cl 2.30 Å", "log10_prefactor": 12.5}, {"step": "SiCl2* + Cl* → SiCl3*", "times": "6", "rev-vdW-DF2": [-0.09, 0.25, 10.3, 10.8, 11.1], "r²SCAN+rVV10": [-0.09, 0.33, 9.4, 10.0, 10.5], "optB88-vdW": [-0.14, 0.22, 10.6, 11.0, 11.3], "RPBE": [-0.15, 0.29, 9.8, 10.4, 10.8], "bonds_at_the_saddle": "Si–Cl 3.01 Å", "log10_prefactor": 12.9}, {"step": "SiCl3* + H* → SiHCl3*", "times": "6", "rev-vdW-DF2": [0.91, 0.91, 3.1, 4.9, 6.1], "r²SCAN+rVV10": [0.84, 0.84, 4.0, 5.5, 6.7], "optB88-vdW": [0.79, 0.81, 4.1, 5.7, 6.8], "RPBE": [0.56, 0.65, 5.9, 7.2, 8.0], "bonds_at_the_saddle": "Si–H 1.53 Å", "log10_prefactor": 12.9}, {"step": "SiHCl3* → SiHCl3(g)", "times": "6", "rev-vdW-DF2": [0.49, 0.49, 11.2, 12.0, 12.5], "r²SCAN+rVV10": [0.52, 0.52, 10.9, 11.7, 12.2], "optB88-vdW": [0.56, 0.56, 10.5, 11.3, 11.9], "RPBE": [-0.21, 0.0, 13.0, 13.1, 13.1], "log10_prefactor": 16.2}, {"step": "1/7 Mo5Si3(s) + Si* → 5/7 MoSi2(s)", "times": "7/5", "reaction_energy_eV": {"rev-vdW-DF2": -0.2, "r²SCAN+rVV10": -0.25, "optB88-vdW": -0.17, "RPBE": -0.26}}, {"step": "2 H* → H2*", "times": "6", "rev-vdW-DF2": [-0.2, 0.04, 13.0, 13.1, 13.1], "r²SCAN+rVV10": [-0.16, 0.1, 13.0, 13.1, 13.1], "optB88-vdW": [-0.27, 0.0, 13.0, 13.1, 13.1], "RPBE": [-0.3, 0.0, 13.0, 13.1, 13.1], "bonds_at_the_saddle": "H–H 1.39 Å", "log10_prefactor": 13.4}, {"step": "H2* → H2(g)", "times": "6", "rev-vdW-DF2": [0.38, 0.38, 11.6, 12.2, 12.5], "r²SCAN+rVV10": [0.45, 0.45, 10.9, 11.5, 12.0], "optB88-vdW": [0.32, 0.32, 12.2, 12.6, 12.9], "RPBE": [0.16, 0.16, 13.0, 13.1, 13.1], "log10_prefactor": 15.5}]}]}, "competing_reactions": {"fastest_steps_of_each_reactant_and_ligand": {"MoI4*": [{"step": "MoI4* → MoI3* + I*, with no saddle by assumption", "values": "as above"}, {"step": "MoI4* → MoI3* + I*", "rev-vdW-DF2": [-0.88, 0.27, 9.9, 10.4, 10.8], "r²SCAN+rVV10": [-0.88, 0.3, 9.7, 10.2, 10.6], "optB88-vdW": [-0.81, 0.27, 10.0, 10.5, 10.9], "RPBE": [-0.79, 0.33, 9.3, 9.9, 10.3], "bonds_at_the_saddle": "Mo–I 3.29 Å", "log10_prefactor": 12.9}, {"step": "MoI4* + Si* → MoI3* + SiI*", "note": "Its top isn't a converged saddle, but is held where a learned potential's was.", "rev-vdW-DF2": [-0.47, 0.46, 7.8, 8.7, 9.3], "r²SCAN+rVV10": [-0.52, 0.5, 7.4, 8.3, 9.0], "optB88-vdW": [-0.47, 0.44, 8.1, 8.9, 9.5], "RPBE": [-0.67, 0.46, 7.9, 8.7, 9.3], "log10_prefactor": 12.8}, {"step": "MoI4* → MoI4(g)", "rev-vdW-DF2": [4.06, 4.06, -23.5, -16.2, -11.1], "r²SCAN+rVV10": [3.8, 3.8, -20.8, -14.0, -9.2], "optB88-vdW": [3.94, 3.94, -22.3, -15.2, -10.2], "RPBE": [2.04, 2.04, -2.1, 1.5, 4.0], "log10_prefactor": 19.5}], "SiH2Cl2*": [{"step": "SiH2Cl2* → SiHCl2* + H*", "values": "as above"}, {"step": "SiH2Cl2* → SiH2Cl* + Cl*", "rev-vdW-DF2": [0.11, 0.31, 9.3, 9.9, 10.3], "r²SCAN+rVV10": [0.23, 0.32, 9.3, 9.8, 10.3], "optB88-vdW": [0.04, 0.33, 9.1, 9.7, 10.1], "RPBE": [0.17, 0.35, 9.0, 9.6, 10.0], "bonds_at_the_saddle": "Si–Cl 2.72 Å", "log10_prefactor": 12.6}, {"step": "SiH2Cl2* → SiH2Cl2(g)", "rev-vdW-DF2": [1.57, 1.57, 0.8, 3.6, 5.5], "r²SCAN+rVV10": [1.67, 1.67, -0.3, 2.7, 4.8], "optB88-vdW": [1.44, 1.44, 2.1, 4.7, 6.5], "RPBE": [0.77, 0.77, 9.3, 10.6, 11.5], "log10_prefactor": 17.3}]}, "the_precursor_alone": {"about": "One dose and purge of the precursor on the clean face at 400 °C, in rev-vdW-DF2's simulation.", "gases_given_off_less_taken_up_per_nm2": {"I2(g)": 13000, "MoI4(g)": -6600, "I(g)": 5.2, "SiI4(g)": 2.6, "MoI3(g)": 0.012}, "left_on_each_nm2": {"I*": 5.8}, "one_of_its_routes": "MoI4(g) → Mo(s) + 2 I2(g)", "steps": [{"step": "MoI4(g) → MoI4*", "values": "as above"}, {"step": "MoI4* → MoI3* + I*, with no saddle by assumption", "values": "as above"}, {"step": "MoI3* → MoI2* + I*", "values": "as above"}, {"step": "MoI2* → MoI* + I*", "values": "as above"}, {"step": "MoI* → Mo* + I*", "values": "as above"}, {"step": "2 I* → I2(g)", "times": "2", "note": "No minimum was found for I2*, whose pieces stand for it.", "rev-vdW-DF2": [2.89, 2.89, -14.8, -9.5, -5.9], "r²SCAN+rVV10": [3.02, 3.02, -16.2, -10.7, -6.9], "optB88-vdW": [2.9, 2.9, -14.9, -9.6, -6.0], "RPBE": [2.05, 2.05, -5.8, -2.2, 0.4], "log10_prefactor": 15.8}, {"step": "Mo* → Mo(s)", "values": "as above"}]}, "by_thermodynamics": {"about": "Each reactant's most favourable overall reaction by itself or with the film, whatever its rate, among the calculated solids and this network's gases, by rev-vdW-DF2's free energy at 300 °C.", "MoI4": {"reaction": "3/4 Mo3Si(s) + MoI4(g) → 1/4 Mo5Si3(s) + 2 MoI2(s)", "electronic energy, and free energy at 200, 300 and 400 °C with each gas at 1 bar, in eV": {"rev-vdW-DF2": [-2.58, -1.39, -1.16, -0.93], "r²SCAN+rVV10": [-2.49, -1.3, -1.07, -0.84], "optB88-vdW": [-2.72, -1.53, -1.3, -1.07], "RPBE": [-0.89, 0.3, 0.53, 0.76]}, "agreement": "The functionals disagree on the sign at 300 °C, where they differ by up to 1.83 eV, or 180% of its mean size."}, "SiH2Cl2": {"reaction": "5/8 Mo3Si(s) + SiH2Cl2(g) → 3/8 Mo5Si3(s) + 1/2 SiCl4(g) + H2(g)", "electronic energy, and free energy at 200, 300 and 400 °C with each gas at 1 bar, in eV": {"rev-vdW-DF2": [-0.46, -0.65, -0.68, -0.71], "r²SCAN+rVV10": [-0.47, -0.66, -0.69, -0.73], "optB88-vdW": [-0.36, -0.55, -0.58, -0.62], "RPBE": [-0.33, -0.52, -0.55, -0.58]}, "agreement": "The functionals agree on the sign at 300 °C, where they differ by up to 0.14 eV, or 22% of its mean size."}}, "decomposition_in_the_gas": {"method": "Single points in Gaussian bases in our DFT code, on PBE0-D3(BJ) structures, for the single steps that a search with the learned potential OrbMol-v2 found likeliest. Saddles have transition-state theory's rates, and bonds that break without one a ceiling, from rejoining at every collision. The rates are for 10 Pa of the vapour in 100 Pa of N2, and are forward ones alone, so less is lost where the products rejoin. Surfaces, chains and routes of several steps aren't counted, and can be far faster. Against 5 measured rates of silanes' and aluminium alkyls' eliminations at high pressure, the rates were off by a mean factor of 18.1 in ωB97M-V, 19.8 in PBE0-D3(BJ) and 86.0 in r²SCAN-D4. As free-energy barriers, in ωB97M-V, 8 differences between them of over 0.2 eV (0.68 on average) were 29% off, and 100% had the right sign. So ωB97M-V missed our pass mark (tenfold, with differences under 50% off and 85% right in sign). No transition metal's rate was checked, nor the slowing at low pressure. These rates aren't in the simulation.", "MoI4": {"fastest_at_400_°C": "MoI4 → MoI3 + I", "doubts": ["Some of these results are doubtful; see the notes after them."], "log10 of a ceiling on the calculated channels' forward rate per second at 200, 300 and 400 °C": {"ωB97M-V": [-5.8, -2.7, -0.6], "PBE0-D3(BJ)": [-8.7, -5.0, -2.5], "r²SCAN-D4": [-10.2, -6.2, -3.5], "ωB97M(2)": [-9.8, -5.8, -3.2], "CCSD(T)": [-8.4, -4.8, -2.3]}, "notes_on_the_results": {"doubts": ["ωB97M-V's energy of MoI4 → MoI3 + I is 27 kJ/mol below CCSD(T)'s 251 (both electronic), so the main value is unsure."]}}, "SiH2Cl2": {"fastest_at_400_°C": "SiH2Cl2 → SiHCl + HCl", "log10 of the calculated channels' forward rate per second at 200, 300 and 400 °C": {"ωB97M-V": [-18.9, -13.3, -9.4], "PBE0-D3(BJ)": [-17.4, -12.1, -8.4], "r²SCAN-D4": [-18.2, -12.7, -8.9], "ωB97M(2)": [-19.7, -14.0, -10.0], "CCSD(T)": [-19.3, -13.6, -9.7]}}}}, "simulated_growth": {"about": "Simulated every 25 °C. Growth is the metal's atoms a nm² in the last cycle, and counts from 0.15. It's unlimited, as in chemical vapour deposition, if it's over 30 or if a dose of the precursor by itself still deposits over a quarter as much after 200 to 1,900 s of it, on the shared steps, which lack any traps or routes that this cycle's add. That deposit may then still be changing, by tenfold or more. What one reactant deposits otherwise is named at about that share, and etching is a net loss of the metal. Such rates assume an endless supply of gas. Self-limited growth needn't be saturated, since the cycle may clear the residues that stop a reactant by itself. A window is where growth is self-limited, the metal's share of the deposit is within 9 at.% of the film's, the precursor doesn't go on depositing with its residues, and no foreign solid is named. One is named only if it's favoured at the end of every dose (in unlimited growth, of the precursor's), among the elements and the incomplete set of compounds, nearly all binary, that were calculated. The face also has to hold over one atom a nm² of each of its foreign elements, even if only in whole ligands, so a solid may be favoured within a window too. Of several, the one that gains most for each of its atoms is named, though another may be more stable. All four functionals put every checked deposition from a halide, a carbonyl or RuO4 too far uphill, by about half of its enthalpy's mean size, so a lack of growth, or etching, may be false even where they agree.", "doubt": "Any metal from the precursor by itself grows at this compound face's rates, though it would soon cover the face, so such growth may be false. MoI3 leaves as fast as its vapour pressure in the model allows at 425 to 450 °C in r²SCAN+rVV10. That rate is an upper bound, and the pressure can be several powers of ten off, so any etching, onset or end of growth there is unsure. In rev-vdW-DF2 MoI4's dose is over 10,000 times its vapour pressure at 50 to 75 °C, so it would probably just condense there. The model doesn't let it, so any growth there may be false. In rev-vdW-DF2 at 150 to 275 °C a dose converts or removes nearly all of the main solid in the one layer within reach, so with a deeper reach it might go on.", "rev-vdW-DF2": {"outcomes": {"50 to 125 °C": "self-limited growth, off the film's composition", "150 to 200 °C": "self-limited growth, off the film's composition; a dose converts or removes nearly all of the main solid within reach, so the amounts may depend on that assumed depth", "225 to 275 °C": "unlimited growth, off the film's composition, with solid MoI2 favoured; a dose converts or removes nearly all of the main solid within reach, so the amounts may depend on that assumed depth", "300 to 325 °C": "unlimited growth, off the film's composition, with solid MoI2 favoured", "350 to 650 °C": "unlimited growth, off the film's composition"}, "°C": [100, 150, 200, 250, 300, 350, 400], "Mo in a cycle": [5.2, 11, 17, 55, 320, 1600, 6600], "Si in a cycle": [10, 22, 34, 110, 630, 3200, 13000], "Mo from the precursor alone": [0, 0.18, 3.6, 41, 300, 1600, 6600]}, "r²SCAN+rVV10": {"outcomes": {"50 to 75 °C": "no growth of Mo3Si", "100 to 175 °C": "self-limited growth, off the film's composition", "200 to 275 °C": "self-limited growth, off the film's composition; a dose converts or removes nearly all of the main solid within reach, so the amounts may depend on that assumed depth", "300 to 350 °C": "unlimited growth, off the film's composition, with solid MoI2 favoured; a dose converts or removes nearly all of the main solid within reach, so the amounts may depend on that assumed depth", "375 to 425 °C": "unlimited growth, off the film's composition, with solid MoI2 favoured", "450 to 650 °C": "unlimited growth, off the film's composition"}, "°C": [100, 150, 200, 250, 300, 350, 400], "Mo in a cycle": [0.25, 5.1, 12, 15, 22, 76, 340], "Si in a cycle": [0.49, 10, 24, 29, 44, 150, 680], "Mo from the precursor alone": [0, 0.006, 0.054, 1.2, 10, 64, 330], "at_75_°C_where_the_cycles_give_no_growth": {"left_on_each_nm2": {"Si*": 7.2, "SiCl*": 3.8, "MoI3*": 1.7, "MoI2*": 0.8}, "most_limiting_step": "MoI* → Mo* + I*, in the dose and purge of MoI4. Its barrier on the bare face is 0.95 eV. Made ten times faster both ways, it raises the growth a few cycles later from 0.023 to 0.097, the most of 19 tried that pile up no residue. Over the last 20 of 200 more cycles the mean growth is 0.12 with that haste, and 0.023 without. It makes a bare adatom, which real growth may not need."}}, "optB88-vdW": {"outcomes": {"50 to 125 °C": "self-limited growth, off the film's composition", "150 to 200 °C": "self-limited growth, off the film's composition; a dose converts or removes nearly all of the main solid within reach, so the amounts may depend on that assumed depth", "225 to 300 °C": "unlimited growth, off the film's composition, with solid MoI2 favoured; a dose converts or removes nearly all of the main solid within reach, so the amounts may depend on that assumed depth", "325 to 450 °C": "unlimited growth, off the film's composition, with solid MoI2 favoured", "475 to 650 °C": "unlimited growth, off the film's composition"}, "°C": [100, 150, 200, 250, 300, 350, 400], "Mo in a cycle": [5.4, 11, 15, 30, 150, 750, 3200], "Si in a cycle": [11, 21, 30, 61, 290, 1500, 6400], "Mo from the precursor alone": [0, 0.056, 1.3, 17, 130, 740, 3200]}, "RPBE": {"outcomes": {"50 °C": "no growth of Mo3Si", "75 to 100 °C": "self-limited growth, off the film's composition", "125 to 150 °C": "self-limited growth, off the film's composition; a dose converts or removes nearly all of the main solid within reach, so the amounts may depend on that assumed depth", "175 to 225 °C": "unlimited growth, off the film's composition; a dose converts or removes nearly all of the main solid within reach, so the amounts may depend on that assumed depth", "250 to 650 °C": "unlimited growth, off the film's composition"}, "°C": [100, 150, 200, 250, 300, 350, 400], "Mo in a cycle": [3.7, 13, 38, 250, 1400, 5700, 16000], "Si in a cycle": [7.4, 26, 76, 500, 2800, 11000, 33000], "Mo from the precursor alone": [0.064, 2.2, 27, 240, 1500, 6100, 18000], "at_50_°C_where_the_cycles_give_no_growth": {"left_on_each_nm2": {"MoI*": 5.0, "Si*": 2.6, "SiI*": 2.0, "SiCl*": 0.67}, "most_limiting_step": "MoI* → Mo* + I*, in the dose and purge of SiH2Cl2. Its barrier on the bare face is 0.99 eV. Made ten times faster both ways, it raises the growth a few cycles later from 0.12 to 0.8, the most of 14 tried that pile up no residue. Over the last 20 of 200 more cycles the mean growth is 0.8 with that haste, and 0.12 without. It makes a bare adatom, which real growth may not need."}}, "rev-vdW-DF2, if every adsorbate crowds every other": {"50 °C": "no growth of Mo3Si, with solid MoI2 favoured", "75 to 100 °C": "no growth of Mo3Si", "125 to 175 °C": "self-limited growth, off the film's composition", "200 °C": "unlimited growth, off the film's composition", "225 °C": "unlimited growth, off the film's composition; a dose converts or removes nearly all of the main solid within reach, so the amounts may depend on that assumed depth", "250 to 325 °C": "unlimited growth, off the film's composition, with solid MoI2 favoured", "350 to 650 °C": "unlimited growth, off the film's composition"}, "rev-vdW-DF2, if a metal atom can join or leave the film with one halogen, as at a kink": {"50 °C": "self-limited growth, off the film's composition", "75 °C": "self-limited growth, off the film's composition; a dose converts or removes nearly all of the main solid within reach, so the amounts may depend on that assumed depth", "100 °C": "unlimited growth, off the film's composition, with solid MoI2 favoured; a dose converts or removes nearly all of the main solid within reach, so the amounts may depend on that assumed depth", "125 to 425 °C": "unlimited growth, off the film's composition, with solid MoI2 favoured", "450 to 650 °C": "unlimited growth, off the film's composition"}}, "one_simulated_cycle": {"about": "Cycle 4 of rev-vdW-DF2's simulation at 125 °C, on each nm². Only the largest amounts are given.", "doses": [{"dose": "MoI4", "gases_given_off_less_taken_up": {"MoI4(g)": -6.5, "SiI4(g)": 4.3, "SiCl2(g)": 0.53, "SiI2(g)": 0.31, "SiClI3(g)": 0.15, "SiCl2I2(g)": 0.0056}, "left_after_its_purge": {"SiI3*": 2.5, "MoI3*": 2.1, "MoI2*": 0.35, "SiI2*": 0.066}, "change_in_solids": {"Mo5Si3(s)": 1.4, "MoSi2(s)": -0.48}}, {"dose": "SiH2Cl2", "gases_given_off_less_taken_up": {"SiH2Cl2(g)": -1100, "H2(g)": 1000, "SiCl2(g)": 1000, "SiHCl3(g)": 27, "SiCl4(g)": 5.3, "SiCl2I2(g)": 1.3, "SiI4(g)": 1.2}, "left_after_its_purge": {"Si*": 9.8, "MoI3*": 2.0, "SiCl*": 1.2, "MoI2*": 0.38, "I*": 0.14}, "change_in_solids": {"MoSi2(s)": 6.9, "Mo5Si3(s)": -1.4}}]}, "simulated_window_up_to_400_°C": {"rev-vdW-DF2": "none", "r²SCAN+rVV10": "none", "optB88-vdW": "none", "RPBE": "none", "agreement": "No functional has one.", "rev-vdW-DF2, if every adsorbate crowds every other": "none", "rev-vdW-DF2, if a metal atom can join or leave the film with one halogen, as at a kink": "none", "self-limited growth, without the window's other conditions": {"rev-vdW-DF2": "50 to 200 °C", "r²SCAN+rVV10": "100 to 275 °C", "optB88-vdW": "50 to 200 °C", "RPBE": "75 to 150 °C"}}}